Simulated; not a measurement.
{"formula": "V3FeIr6", "space_group": "P2_1/m", "property": "relaxed structure and formation energy", "method": {"name": "r²SCAN", "program": "dft", "known_error": "On magnetic metals in our tests, it missed measured formation enthalpies by 0.08 eV per atom and volumes by 2% on average. Its competing phases and elements may have used any of our builds. Put on one zero, their energies agreed within 0.13 meV per atom in nine of ten, but about one magnetic run in fifty ended in another state."}, "notes": ["A learned potential took the relaxation's first steps, and DFT finished it. No distortion of lower symmetry was looked for, except any that an order of spins or orbitals brings, so the crystal may be unstable against one.", "The values with spin–orbit coupling rest on a further run, with no atom moved and the spins started along c. All the others leave it out.", "The hull is built from a list of measured and predicted phases of these elements, in the same method. Most of those were relaxed by a learned potential and then loosely by DFT, which in a few left the potential's cell as it was.", "In our tests the cohesive energies of 22 transition metals missed by 0.4 eV per atom on average, and a compound carries its elements' errors in proportion.", "The states at the Fermi level are averaged over about 0.1 eV.", "A label such as V1 counts that element's sites, in the structure's order.", "The formation energy is relative to bcc V, ferromagnetic bcc Fe and fcc Ir.", "Our list of phases has no other structure of this formula, so none was compared.", "r²SCAN puts the magnetic metals Cr, Fe and Co too low in energy beside many of their compounds, so one that has been made can seem unstable, most of all where that element is among its competing phases. In our tests, the formation energies of CoSb, Co₂P, Zr₂Co, HfCo₂, FeGe, FeSi and Cr₃Si lay about 0.1 to 0.2 eV per atom above measured ones, but those of Pt's alloys with Cr or Fe (CrPt₃, FePt, FePt₃ and Fe₃Pt) lay about as far below.", "r²SCAN can give a metal moments that are too large, or that the real one lacks, and can choose the wrong order."], "caution": "Some of these results are doubtful; see the notes after them.", "structure": {"cell": {"a": 7.177, "b": 4.318, "c": 9.393, "beta": 110.22}, "sites": [["V", "2e", 0.0923, 0.25, 0.2309], ["V", "2e", 0.2978, 0.25, 0.0285], ["V", "2e", 0.686, 0.25, 0.6302], ["Fe", "2e", 0.9004, 0.25, 0.4297], ["Ir", "2e", 0.0858, 0.25, 0.7238], ["Ir", "2e", 0.2865, 0.25, 0.5255], ["Ir", "2e", 0.499, 0.25, 0.33], ["Ir", "2e", 0.4971, 0.25, 0.8324], ["Ir", "2e", 0.7017, 0.25, 0.1333], ["Ir", "2e", 0.8917, 0.25, 0.9295]], "relaxed_in": "r²SCAN", "before_relaxation": {"source": "a calculated one from the Alexandria database", "space_group": "P2_1/m", "cell": {"a": 7.216, "b": 4.327, "c": 9.41, "beta": 109.8}, "sites": [["V", "2e", 0.088, 0.25, 0.2357], ["V", "2e", 0.2989, 0.25, 0.03], ["V", "2e", 0.6904, 0.25, 0.6286], ["Fe", "2e", 0.9058, 0.25, 0.4346], ["Ir", "2e", 0.0886, 0.25, 0.7243], ["Ir", "2e", 0.287, 0.25, 0.5271], ["Ir", "2e", 0.4976, 0.25, 0.3306], ["Ir", "2e", 0.4987, 0.25, 0.8331], ["Ir", "2e", 0.7024, 0.25, 0.1346], ["Ir", "2e", 0.8923, 0.25, 0.9284]]}}, "values": {"formation_energy_eV_per_atom": -0.469, "energy_above_hull_meV_per_atom": 51, "cohesive_energy_eV_per_atom": 6.61, "band_gap_eV": 0.0, "states_at_fermi_level_per_eV_per_atom": 0.56, "unenhanced_sommerfeld_coefficient_mJ_per_K2_per_mol_of_atoms": 1.32, "density_g_per_cm3": 16.56, "volume_Å3_per_atom": 13.66, "magnetic_order": "ferrimagnetic", "kind_of_order_is_decided_in_this_method": false, "net_moment_μB_per_formula_unit": 1.01, "formation_energy_with_spin_orbit_eV_per_atom": -0.468, "band_gap_with_spin_orbit_eV": 0.0, "states_at_fermi_level_with_spin_orbit_per_eV_per_atom": 0.59, "dimensions_of_bonding": 3, "is_polar": false, "nearest_neighbours_Å": {"Fe–Ir": 2.6, "V–Ir": 2.62, "Ir–Ir": 2.65}, "neighbours": {"V1": "8 Ir at 2.62 to 2.74 Å, 1 Fe at 2.68 Å and 3 V (2 at 2.73 and 1 at 2.78 Å) [anticuboctahedron]", "V2": "11 Ir at 2.64 to 2.74 Å and 1 V at 2.78 Å [anticuboctahedron]", "V3": "9 Ir at 2.63 to 2.69 Å, 2 V at 2.73 Å and 1 Fe at 2.81 Å [anticuboctahedron]", "Fe": "8 Ir at 2.60 to 2.70 Å, 2 Fe at 2.67 Å and 2 V at 2.68 and 2.81 Å [anticuboctahedron]", "Ir1 and Ir2": "3 Fe at 2.60 to 2.65 Å, 4 V at 2.62 to 2.74 Å and 5 Ir at 2.72 to 2.77 Å [anticuboctahedron]", "Ir3": "5 V at 2.63 to 2.74 Å, 6 Ir at 2.65 to 2.76 Å and 1 Fe at 2.70 Å [anticuboctahedron]", "Ir4": "8 Ir at 2.65 to 2.77 Å and 4 V (2 at 2.68 and 2 at 2.69 Å) [anticuboctahedron]", "Ir5": "4 V (1 at 2.63, 2 at 2.64 and 1 at 2.72 Å), 1 Fe at 2.65 Å and 7 Ir at 2.67 to 2.72 Å [anticuboctahedron]", "Ir6": "7 V at 2.65 to 2.74 Å and 5 Ir at 2.66 to 2.75 Å [anticuboctahedron]"}, "lowest_mixture_of_other_formulas": [{"formula": "VIr3", "space_group": "P6_3/mmc", "share_of_atoms": 0.533, "formation_energy_eV_per_atom": -0.554, "structure_is_from": "the Materials Project"}, {"formula": "VIr", "space_group": "Cmmm", "share_of_atoms": 0.333, "formation_energy_eV_per_atom": -0.605, "structure_is_from": "the Materials Project"}, {"formula": "Fe3Ir", "space_group": "P4/mmm", "share_of_atoms": 0.133, "formation_energy_eV_per_atom": -0.164, "structure_is_by_analogy": true}], "energy_above_that_mixture_meV_per_atom": 51}, "notes_on_the_results": {"notes": ["The VIr₃ in the mixture lies 19 meV per atom below a measured form, which is in space group Pm-3m (COD 1538096).", "The magnetic order is undecided, since the lowest states are too close to rank with confidence."]}, "run_times": {"relaxation_and_ground_state": ["The learned potential PET-OMat, first guess at the structure, which DFT may not use (20 atoms): 11 s on 4 vCPUs (Intel Xeon).", "r²SCAN single point, with its SCF unconverged (20 atoms, 36 k-points, spin-polarised): 7.7 min on 4 vCPUs (Intel Xeon).", "r²SCAN single point, 2 runs (20 atoms, spin-polarised): 6.2 min (36 k-points) and 14 min (168 k-points, light settings) on 16 vCPUs (Intel Xeon).", "r²SCAN relaxation, 3 runs (spin-polarised, 6 steps): from 82 s (40 atoms, 84 k-points) to 2.4 min (20 atoms, 144 k-points) on 16 vCPUs, summing to 5.3 min.", "r²SCAN single point, 20 runs: from 16 s (20 atoms, 168 k-points, light settings) to 3.4 min (40 atoms, 96 k-points, spin-polarised, light settings) on 16 vCPUs, summing to 29 min.", "r²SCAN single point with band energies (20 atoms, 336 k-points, bands at 252 k-points, spin-polarised): 3.0 min on 16 vCPUs (Intel Xeon).", "r²SCAN single point with density of states (20 atoms, 72 k-points, 576-point k-mesh for the density of states, spin-polarised): 56 s on 16 vCPUs (Intel Xeon).", "r²SCAN+SOC single point with density of states (20 atoms, 72 k-points, 576-point k-mesh for the density of states): 3.0 min on 16 vCPUs (Intel Xeon).", "Together these used 17 vCPU-hours."]}}